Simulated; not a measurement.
{"formula": "NaLiTeS3", "space_group": "P2_1/m", "property": "band gap", "method": {"name": "HSE06, without phonons or spin–orbit coupling, but for the values that name the coupling", "program": "dft", "known_error": "In our tests on 150 semiconductors to which it gave 1 to 4 eV, HSE06 missed the measured gap by 0.3 eV on average, and was up to about 1 eV too narrow in ionic ones."}, "notes": ["HSE06's band edges were sought on its k-mesh, at points where the ground state's bands lie at or near their edges, and where its own levels pointed to a narrower gap. So a place that symmetry doesn't fix is usually taken from those bands, and is only rough.", "The change that spin–orbit coupling makes to the gap is from HSE06 made self-consistent with it.", "In our tests on 16 gaps under 4 eV, HSE06 with the coupling was 0.2 eV narrower than measured on average, and it can be 1 eV narrower in an ionic crystal.", "Coordinates of k are in the reciprocal axes of the conventional cell."], "structure": {"cell": {"a": 7.08, "b": 3.885, "c": 9.983, "beta": 101.72}, "sites": [["Na", "2e", 0.1315, 0.25, 0.1717], ["Li", "2e", 0.8576, 0.25, 0.4337], ["Te", "2e", 0.3639, 0.25, 0.8243], ["S", "2e", 0.0329, 0.25, 0.6774], ["S", "2e", 0.5222, 0.25, 0.3208], ["S", "2e", 0.7412, 0.25, 0.0103]], "relaxed_in": "r²SCAN", "starting_structure": "a calculated one from the Alexandria database"}, "values": {"band_gap_eV": 1.44, "gap_type": "indirect", "valence_top_at": "near k = (0.5, 0.17, 0)", "conduction_bottom_at": "zone-boundary point k = (0, 0, 0.5)", "least_direct_gap_eV": 1.8, "least_direct_gap_at": "zone-boundary point k = (0, 0, 0.5)", "band_gap_with_spin_orbit_eV": 1.37, "least_direct_gap_with_spin_orbit_eV": 1.73}, "ground_state": {"method": "r²SCAN", "program": "dft", "energy_above_hull_meV_per_atom": 73, "band_gap_eV": 1.11, "band_gap_with_spin_orbit_eV": 1.05, "magnetic_order": "none"}, "run_times": {"this_property": ["HSE06 single point with band energies, 2 runs (12 atoms): 16 s (18 k-points, bands at 2 k-points) and 51 s (70 k-points, bands at 6 k-points) on 16 vCPUs (Intel Xeon).", "HSE06+SOC single point with band energies (12 atoms, 18 k-points, bands at 2 k-points): 76 s on 16 vCPUs (Intel Xeon).", "Together these used 38 vCPU-minutes."]}}